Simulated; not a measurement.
{"formula": "CsPbI3", "space_group": "Pnma", "property": "the gap in a hybrid made for molecules, with unscreened exchange at long range", "method": {"name": "a long-range corrected hybrid, starting from the crystal as relaxed in r²SCAN+rVV10", "program": "dft", "settings": {"hybrid": "LC-wPBE"}, "run_in": "LC-ωPBE", "as_run": ["The DFT code calculated the crystal as relaxed in r²SCAN+rVV10, with no atom moved, in LC-ωPBE, which has no exact exchange at short range and 100% at long range, on PBE."], "in_general": "CAM-B3LYP (Yanai et al., 2004) and LC-ωPBE (Vydrov and Scuseria, 2006) lack a crystal's screening. Spin–orbit coupling and zero-point motion are left out. Allowing for those, in our tests CAM-B3LYP's gaps were 1 to 3 eV too wide in semiconductors and main-group oxides, and LC-ωPBE's 4 to 5, reaching 5 and 7 with partly filled d shells. CAM-B3LYP was within about 1 eV in alkali halides and alkaline-earth fluorides. The DFT code gives the levels and the moments. Our own scripts find the band edges, taking levels between the k-mesh's points from a like hybrid of shorter range.", "caveats": ["Spin–orbit coupling, which is left out, may narrow this gap. In our tests on 186 insulators with lead, pooled over methods from PBE and r²SCAN to hybrids and G₀W₀, it took 0.3 eV off the gap in the median, and up to 1.4.", "Two forms have this group. This is the black perovskite, and the yellow form is calculated apart."]}, "notes": ["The DFT code calculated the crystal as relaxed in r²SCAN+rVV10, with no atom moved, in LC-ωPBE, which has no exact exchange at short range and 100% at long range, on PBE."], "structure": {"cell": {"a": 9.057, "b": 12.462, "c": 8.275}, "sites": [["Cs", "4c", 0.09, 0.25, 0.4608], ["Pb", "4a", 0, 0, 0], ["I", "4c", 0.4975, 0.25, 0.5826], ["I", "8d", 0.1898, 0.5392, 0.6788]], "relaxed_in": "r²SCAN+rVV10", "starting_structure": "a measured one from the Crystallography Open Database"}, "values": {"band_gap_by_LC-ωPBE_in_eV": 6.35}, "notes_on_the_results": {"notes": ["Band gap (LC-ωPBE): 6.35 eV, direct, at Γ. Spin–orbit coupling, which is left out, may narrow this gap. In our tests on 186 insulators with lead, pooled over methods from PBE and r²SCAN to hybrids and G₀W₀, it took 0.3 eV off the gap in the median, and up to 1.4. r²SCAN+rVV10's own gap is 2.06 eV, and direct."]}, "run_times": {"this_calculation": ["LC-ωPBE single point (20 atoms, 8 k-points): 99 s on 32 vCPUs (AMD EPYC).", "The DFT code, double-range-separated hybrid single point with band energies (20 atoms, 8 k-points, bands at 1 k-point): 2.8 min on 32 vCPUs (AMD EPYC).", "Together these used 2.4 vCPU-hours."]}}